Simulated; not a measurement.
{"formula": "KInS2", "space_group": "C2/c", "property": "relaxed structure and ground state", "method": {"name": "LAK", "program": "VASP 6.6.1", "in_general": "The crystal is relaxed with density functional theory in VASP, a plane-wave PAW code, using LAK, a meta-GGA functional, with spin. DFT starts from a learned potential's guess (PET-MAD or PET-OMat) where that lies near the starting structure, and from the starting structure too where the guess goes far. A few collinear magnetic orders are tried wherever a moment survives, and the relaxation keeps the starting symmetry unless such an order lowers it. All this is at 0 K, for perfectly ordered crystals, without zero-point energy, spin–orbit coupling, a Hubbard U or long-range dispersion forces. VASP gives the energies, forces and stresses, and our own optimiser moves the atoms and the cell, with the stress corrected for the finite cutoff."}, "structure": {"cell": {"a": 11.158, "b": 11.155, "c": 14.995, "beta": 100.79}, "sites": [["K", "8f", 0.0337, 0.1884, 0.3796], ["K", "8f", 0.2176, 0.4381, 0.12], ["In", "8f", 0.0997, 0.1882, 0.6521], ["In", "8f", 0.1492, 0.4368, 0.8481], ["S", "4e", 0, 0.4299, 0.25], ["S", "4e", 0, 0.9456, 0.25], ["S", "8f", 0.0505, 0.3124, 0.9508], ["S", "8f", 0.1998, 0.0626, 0.5507], ["S", "8f", 0.2419, 0.1878, 0.2497]], "relaxed_in": "LAK", "starting_structure": "a measured one from the Crystallography Open Database", "before_relaxation": {"space_group": "C2/c", "cell": {"a": 11.003, "b": 10.995, "c": 15.021, "beta": 100.6}, "sites": [["K", "8f", 0.0342, 0.1874, 0.384], ["K", "8f", 0.2168, 0.4382, 0.1165], ["In", "8f", 0.1004, 0.1885, 0.6552], ["In", "8f", 0.1478, 0.4361, 0.8448], ["S", "4e", 0, 0.4284, 0.25], ["S", "4e", 0, 0.9487, 0.25], ["S", "8f", 0.0485, 0.3129, 0.9464], ["S", "8f", 0.2017, 0.0643, 0.5557], ["S", "8f", 0.2403, 0.1879, 0.2494]]}}, "values": {"volume_Å3_per_atom": 28.64, "density_g_per_cm3": 3.16, "formation_energy_eV_per_atom": -1.24, "band_gap_eV": 2.82, "least_direct_gap_eV": 2.82, "magnetic_order": "none"}, "measured": ["Measured at an unlisted temperature: a = 11.003 Å, b = 10.995 Å, c = 15.021 Å and β = 100.60° (Eisenmann and Hofmann, Zeitschrift für Kristallographie 195, 318, 1991; COD 8104474). The relaxed volume is 2.6% larger. In the measured cell, the relaxed fractional coordinates put every atom within 0.08 Å of its measured place."], "notes_on_the_results": {"notes": ["Relaxed KInS₂: space group C2/c, 32 atoms in the primitive cell, 28.64 Å³ per atom, 3.16 g/cm³", "Neighbours: K1 has 6 S (2 at 3.19, 2 at 3.30 and 2 at 3.31 Å) [distorted KS₆ trigonal prism]. K2 has 6 S at 3.18 to 3.39 Å [distorted KS₆ trigonal prism]. In1 and In2 have 4 S at 2.48 to 2.50 Å [InS₄ tetrahedron, angles 105 to 112°]. S1, S2 and S5 have 2 In at 2.50 Å (107° apart) and 4 K at 3.30 to 3.39 Å. S3 and S4 have 2 In at 2.48 Å (105 to 106° apart) and 2 K at 3.18 to 3.20 Å. The shortest K–K distance is 3.82 Å, K–In 3.90 Å and In–In 3.92 Å.", "Formation energy: −1.240 eV per atom, from bcc K (space group Im-3m), tetragonal In (space group I4/mmm) and orthorhombic S₈ (space group Fddd).", "Magnetism: no moments survive from a start with parallel spins.", "Band gap (LAK): 2.82 eV, direct, at Γ. The valence bands are as high at a point near k = (0.19, 0.19, −0.11), to within 0.01 eV. Here k is in the reciprocal axes of the conventional cell."]}, "run_times": {"this_calculation": ["The learned potential PET-MAD, first guess at the structure, which DFT may not use (32 atoms): 13 s on 4 vCPUs (AMD EPYC).", "VASP, LAK single point, 2 runs (32 atoms): 7.9 min (24 k-points) and 11 min (9 k-points, spin-polarised, light settings) on 16 vCPUs.", "The learned potential PET-OMat, finite-difference Hessian to precondition DFT's relaxation (32 atoms): 12 s on 4 vCPUs (Intel Xeon).", "VASP, LAK relaxation (32 atoms, 9 k-points, 6 steps): 16 min on 16 vCPUs (AMD EPYC).", "VASP, LAK single point with band energies (32 atoms, 12 k-points, bands at 76 k-points): 60 min on 16 vCPUs (AMD EPYC).", "Together these used 25 vCPU-hours."]}}